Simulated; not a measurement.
{"material": "amorphous SiO₂/largely crystalline HfO₂ with an oxide layer of Nd", "family": "dipole layers between amorphous silica and largely crystalline hafnia", "design": {"dopant": "Nd", "codopant": null, "share": 50}, "added_cations_1e14_per_cm2": {"Nd": 7.26}, "method": "Learned potentials made this structure. NEP89 quenched the two films, and PET-MAD relaxed them, and then, with every mass set to 25 u, melted the middle of the stack at 5000 K, held it at 3200 K for 4.5 ps, cooled it to 1400 K in 9 ps and then to 100 K, and relaxed it. r²SCAN in our DFT code at 500 eV (PAW, Γ point, dipole correction) then relaxed it for up to 12 steps, towards 0.12 eV/Å. Atoms tagged 0 stayed where the potentials put them, and those tagged 2 moved as one body. The undoped stacks' and crystalline oxides' values were calculated beforehand in our DFT code, with the same PAW files. A threshold shift is the vacuum step of a blank, which is the same stack with a layer of HfO₂, less this stack's. The learned potential is poor for open 4f shells, so it melted La in place of Nd, and only the DFT relaxation tells the two apart. There Nd is trivalent, with its 4f electrons held in the core, so their levels are left out of the gap.", "check_against_measurements": "This method missed its check: for six elements, differences between mean shifts were 0.32 V off, where 0.25 was allowed and predicting no change gives 0.44. That supports a large change's direction, and not its size. The other quantities are unchecked. No measured shift was compared for Nd.", "limits": "There is no silicon channel, gate metal or fixed charge, and the layer was put at the interface by hand. The potentials have no explicit long-range electrostatics. PET-MAD's energies favour large dipoles more than r²SCAN's do, so it probably exaggerates differences between layers. The slab's free faces can set its gap. The melt's height is fixed by an assumed volume for each oxide, which the added thickness mostly repeats.", "note": "This is one small glass. Its step scatters from glass to glass by 0.6 to 1.2 V, depending on the layer, so only the mean of many is a prediction. A state's shares are as our DFT code divides it among the atoms, and another division would give other shares.", "caution": "Some of these results are doubtful; see the notes after them.", "zero_of_the_shifts": "The blank only adds HfO₂ to HfO₂, which should shift nothing, yet its vacuum step lies 0.26 ± 0.05 V from that of the stack with no layer, for an unknown cause. So the zero of these shifts is unsure by about that much, and those from the blank were mostly more negative than the measured ones.", "threshold_shift_of_all_cells_V": {"mean": -0.508, "standard_error": 0.069, "cells": 127, "mean_from_the_stack_with_no_layer": -0.242}, "r2SCAN": {"vacuum_step_hafnia_less_silica_eV": -1.549, "slab_gap_eV": 3.818, "highest_filled_state_shares": {"Si": 0.0, "O": 0.94, "Hf": 0.02, "Nd": 0.03}, "lowest_empty_state_shares": {"Si": 0.0, "O": 0.4, "Hf": 0.59, "Nd": 0.0}, "threshold_shift_V": -0.853, "largest_force_left_eV_per_angstrom": 0.092, "dopants": {"Nd": {"effective_coordination_number": 5.45, "oxygen_bond_angstrom": 2.401, "share_of_its_oxygens_on_Si": 0.52, "share_of_its_oxygens_on_Hf": 0.55}}, "Si_O_Si_bridges": 40, "oxygens_on_one_Si": 16, "O_O_bonds": 0}, "structure_from_the_learned_potentials": {"cell_angstrom": [10.5, 10.5, 29.0], "elements": "Si O O O O O Si Si Si O O Si O O O O Si O Si O O Si Si O O O Si O O Si O O Si Si O Si O Si O O Si Si Si O O O O O Si O O O O O O O O O Si O O O Si O Si O Si O O O Si O Hf Hf Hf O O O O O O O O O O O O Hf Hf Hf O O Hf Hf Hf O Hf Hf O Hf Hf O O O O O Hf O O O Hf Hf O Hf O O O Hf O Hf O O O O O O O O Hf O O O O O O Hf Hf Hf O Hf O O O O O O Nd Nd O Nd O O O O O O Nd O Nd Nd Nd Nd O O", "tags": "11100010111010010101100000010100011110001100100101010010101101101001010122221122211221111112112221212121112211112111221221111222221221212221112211111111111111111111", "positions_angstrom": [[0.36, 4.952, 10.134], [9.338, 5.148, 9.547], [5.218, 9.795, 10.066], [1.648, 9.165, 5.412], [3.771, 7.743, 5.034], [7.476, 1.032, 5.675], [4.529, 0.748, 15.954], [8.667, 5.42, 8.088], [10.108, 4.73, 12.854], [4.002, 1.707, 14.715], [5.797, 10.22, 15.628], [5.131, 8.196, 5.821], [0.788, 8.107, 12.783], [7.151, 5.95, 7.969], [3.136, 3.356, 6.978], [4.612, 2.37, 11.004], [9.757, 3.975, 6.066], [0.124, 4.012, 11.446], [4.71, 3.02, 6.95], [5.756, 3.407, 13.142], [1.535, 4.35, 9.168], [0.182, 9.459, 6.028], [2.316, 7.725, 5.731], [6.136, 0.165, 7.698], [9.752, 8.157, 5.691], [8.655, 4.036, 7.255], [6.038, 0.501, 6.138], [3.561, 8.824, 12.122], [9.465, 2.635, 5.261], [2.628, 2.686, 14.433], [4.958, 1.707, 6.012], [1.26, 6.576, 5.312], [10.224, 6.617, 5.876], [4.555, 8.529, 10.859], [4.996, 1.817, 17.048], [5.812, 2.72, 9.939], [2.558, 7.24, 15.006], [5.891, 5.716, 6.98], [1.317, 1.88, 8.279], [0.708, 3.971, 6.783], [6.464, 10.427, 9.254], [4.421, 3.488, 12.169], [0.189, 0.71, 8.438], [9.818, 6.382, 7.448], [9.518, 8.314, 10.802], [0.458, 9.828, 7.604], [9.933, 0.17, 5.312], [6.758, 1.377, 9.962], [9.016, 1.282, 6.029], [6.791, 3.814, 10.588], [6.062, 6.858, 5.806], [10.299, 0.275, 9.935], [9.345, 1.273, 7.649], [4.539, 5.926, 7.871], [3.656, 7.694, 9.715], [2.402, 7.455, 7.341], [0.866, 6.391, 10.771], [9.585, 5.311, 5.138], [7.44, 0.006, 15.625], [10.084, 6.959, 15.772], [4.741, 8.423, 7.392], [5.734, 7.555, 11.359], [10.366, 7.333, 11.736], [5.104, 2.772, 8.494], [9.064, 9.852, 10.559], [5.697, 9.625, 5.315], [1.774, 3.389, 7.848], [3.024, 3.243, 12.944], [5.662, 4.224, 6.38], [7.7, 1.361, 14.78], [3.788, 7.325, 8.148], [7.868, 9.656, 9.457], [4.425, 4.356, 23.526], [7.926, 9.608, 23.544], [6.175, 1.691, 22.429], [7.925, 0.576, 22.152], [3.173, 4.655, 19.582], [6.588, 9.414, 19.413], [6.177, 8.314, 23.913], [4.426, 3.102, 21.941], [7.929, 8.357, 21.958], [1.103, 0.054, 19.546], [0.534, 10.089, 15.898], [6.173, 5.503, 23.958], [6.172, 0.257, 23.965], [6.486, 1.534, 20.257], [0.783, 8.612, 17.924], [1.826, 10.36, 17.614], [4.715, 8.866, 19.748], [8.558, 5.664, 16.712], [2.317, 7.286, 20.246], [4.425, 0.575, 22.144], [9.611, 8.719, 16.453], [1.388, 5.543, 19.542], [4.425, 9.61, 23.541], [0.925, 0.576, 22.144], [0.925, 4.357, 23.531], [8.089, 3.739, 19.747], [4.428, 8.355, 21.957], [7.959, 0.54, 19.256], [7.924, 4.355, 23.529], [9.879, 6.993, 20.274], [2.675, 0.26, 23.962], [8.15, 0.109, 17.142], [6.098, 6.981, 20.282], [2.588, 1.974, 20.373], [2.677, 6.945, 22.438], [9.672, 3.064, 23.904], [9.473, 1.601, 20.364], [9.156, 9.402, 19.683], [4.832, 5.665, 19.074], [0.584, 8.712, 19.931], [9.678, 8.316, 23.914], [7.979, 7.644, 19.597], [10.459, 4.059, 19.554], [1.578, 5.949, 17.712], [7.926, 5.831, 22.146], [9.674, 1.694, 22.433], [4.924, 6.09, 13.959], [9.677, 6.947, 22.439], [2.677, 5.504, 23.959], [4.543, 7.591, 18.301], [1.102, 1.774, 17.691], [8.287, 7.738, 17.646], [3.644, 10.236, 18.845], [2.676, 3.064, 23.896], [0.921, 3.103, 21.947], [9.676, 0.259, 23.966], [2.675, 1.693, 22.427], [7.925, 3.104, 21.944], [4.867, 5.276, 17.173], [9.675, 5.504, 23.959], [0.927, 5.828, 22.145], [3.29, 10.194, 16.118], [0.926, 8.354, 21.957], [1.36, 5.679, 15.751], [0.925, 9.61, 23.54], [6.176, 6.946, 22.437], [6.174, 3.062, 23.898], [0.781, 2.162, 19.657], [6.093, 4.166, 19.592], [7.028, 6.211, 15.596], [4.427, 5.829, 22.14], [2.675, 8.316, 23.911], [10.262, 4.502, 16.288], [8.629, 0.098, 11.895], [1.885, 9.755, 14.009], [5.037, 7.37, 15.839], [9.015, 3.742, 13.487], [2.948, 6.442, 12.726], [2.604, 3.969, 15.428], [7.804, 3.838, 16.304], [8.177, 5.522, 18.78], [9.344, 6.172, 12.374], [8.214, 9.213, 15.062], [1.367, 1.698, 14.389], [4.53, 2.312, 19.328], [0.885, 5.221, 13.693], [7.732, 2.068, 12.411], [9.648, 2.394, 16.035], [6.587, 5.747, 12.209], [5.748, 3.906, 15.543], [4.358, 4.961, 11.529], [8.278, 2.397, 18.374]]}, "structure_after_r2SCAN": {"cell_angstrom": [10.5, 10.5, 29.0], "elements": "Si O O O O O Si Si Si O O Si O O O O Si O Si O O Si Si O O O Si O O Si O O Si Si O Si O Si O O Si Si Si O O O O O Si O O O O O O O O O Si O O O Si O Si O Si O O O Si O Hf Hf Hf O O O O O O O O O O O O Hf Hf Hf O O Hf Hf Hf O Hf Hf O Hf Hf O O O O O Hf O O O Hf Hf O Hf O O O Hf O Hf O O O O O O O O Hf O O O O O O Hf Hf Hf O Hf O O O O O O Nd Nd O Nd O O O O O O Nd O Nd Nd Nd Nd O O", "tags": "11100010111010010101100000010100011110001100100101010010101101101001010122221122211221111112112221212121112211112111221221111222221221212221112211111111111111111111", "positions_angstrom": [[0.353, 4.901, 10.092], [9.342, 5.137, 9.525], [5.25, 9.684, 10.088], [1.648, 9.165, 5.412], [3.771, 7.743, 5.034], [7.476, 1.032, 5.675], [4.371, 0.498, 15.621], [8.667, 5.42, 8.088], [10.03, 4.604, 12.716], [3.799, 1.436, 14.38], [5.652, 9.989, 15.312], [5.131, 8.196, 5.821], [0.733, 7.988, 12.77], [7.151, 5.95, 7.969], [3.136, 3.356, 6.978], [4.523, 2.331, 10.907], [9.757, 3.975, 6.066], [0.075, 3.891, 11.329], [4.71, 3.02, 6.95], [5.651, 3.276, 13.046], [1.562, 4.358, 9.148], [0.182, 9.459, 6.028], [2.316, 7.725, 5.731], [6.136, 0.165, 7.698], [9.752, 8.157, 5.691], [8.655, 4.036, 7.255], [6.038, 0.501, 6.138], [3.466, 8.757, 12.102], [9.465, 2.635, 5.261], [2.465, 2.516, 14.204], [4.958, 1.707, 6.012], [1.26, 6.576, 5.312], [10.224, 6.617, 5.876], [4.555, 8.44, 10.907], [4.772, 1.593, 16.72], [5.794, 2.687, 9.933], [2.505, 6.88, 14.976], [5.891, 5.716, 6.98], [1.317, 1.88, 8.279], [0.708, 3.971, 6.783], [6.454, 10.37, 9.252], [4.332, 3.456, 12.057], [0.189, 0.71, 8.438], [9.818, 6.382, 7.448], [9.536, 8.27, 10.745], [0.458, 9.828, 7.604], [9.933, 0.17, 5.312], [6.713, 1.32, 9.982], [9.016, 1.282, 6.029], [6.778, 3.739, 10.64], [6.062, 6.858, 5.806], [10.309, 0.24, 9.925], [9.345, 1.273, 7.649], [4.539, 5.926, 7.871], [3.674, 7.643, 9.726], [2.402, 7.455, 7.341], [0.862, 6.317, 10.774], [9.585, 5.311, 5.138], [7.305, -0.288, 15.268], [9.939, 6.636, 15.386], [4.741, 8.423, 7.392], [5.674, 7.489, 11.549], [10.311, 7.251, 11.697], [5.104, 2.772, 8.494], [9.062, 9.81, 10.522], [5.697, 9.625, 5.315], [1.774, 3.389, 7.848], [2.915, 3.216, 12.803], [5.662, 4.224, 6.38], [7.589, 1.111, 14.51], [3.788, 7.325, 8.148], [7.879, 9.625, 9.404], [4.235, 3.951, 23.138], [7.736, 9.203, 23.156], [5.985, 1.286, 22.041], [7.735, 0.171, 21.764], [2.938, 4.192, 19.184], [6.437, 9.023, 18.988], [5.987, 7.909, 23.525], [4.236, 2.698, 21.553], [7.739, 7.952, 21.571], [0.972, -0.385, 19.191], [0.39, 9.812, 15.52], [5.983, 5.098, 23.57], [5.982, -0.148, 23.577], [6.271, 1.145, 19.872], [0.62, 8.276, 17.5], [1.642, 10.019, 17.234], [4.551, 8.622, 19.412], [8.356, 5.369, 16.27], [2.166, 6.808, 19.924], [4.235, 0.17, 21.756], [9.475, 8.402, 16.006], [1.127, 5.071, 19.326], [4.235, 9.205, 23.153], [0.735, 0.172, 21.757], [0.735, 3.952, 23.143], [7.844, 3.41, 19.354], [4.238, 7.95, 21.569], [7.782, 0.144, 18.896], [7.734, 3.95, 23.141], [9.696, 6.566, 19.9], [2.485, -0.145, 23.574], [8.02, -0.234, 16.782], [5.919, 6.619, 19.914], [2.395, 1.563, 20.006], [2.487, 6.541, 22.05], [9.482, 2.659, 23.516], [9.3, 1.104, 19.994], [8.997, 8.976, 19.279], [4.543, 5.374, 18.837], [0.408, 8.272, 19.499], [9.488, 7.911, 23.526], [7.802, 7.235, 19.162], [10.181, 3.612, 19.243], [1.196, 5.65, 17.55], [7.736, 5.426, 21.758], [9.484, 1.289, 22.045], [4.629, 5.698, 13.941], [9.487, 6.542, 22.051], [2.487, 5.099, 23.571], [4.23, 7.324, 18.047], [0.836, 1.397, 17.35], [8.115, 7.389, 17.205], [3.54, 10.001, 18.474], [2.486, 2.659, 23.509], [0.731, 2.699, 21.559], [9.486, -0.146, 23.578], [2.485, 1.288, 22.039], [7.735, 2.699, 21.556], [4.769, 5.127, 16.933], [9.485, 5.099, 23.571], [0.737, 5.424, 21.757], [3.148, 9.918, 15.764], [0.736, 7.949, 21.569], [1.216, 5.39, 15.576], [0.735, 9.206, 23.152], [5.986, 6.541, 22.049], [5.984, 2.657, 23.51], [0.579, 1.723, 19.316], [5.835, 3.841, 19.236], [6.921, 5.922, 14.988], [4.237, 5.424, 21.752], [2.485, 7.911, 23.523], [10.053, 4.206, 15.987], [8.619, 0.046, 11.851], [1.804, 9.81, 13.657], [4.78, 7.111, 15.674], [8.904, 3.646, 13.329], [2.827, 6.338, 12.644], [2.484, 3.657, 15.349], [7.529, 3.562, 16.049], [7.964, 5.186, 18.396], [9.287, 6.071, 12.292], [8.044, 8.921, 14.662], [1.179, 1.575, 14.058], [4.32, 1.996, 18.998], [0.854, 5.033, 13.523], [7.662, 2.009, 12.29], [9.36, 2.116, 15.862], [6.487, 5.647, 12.469], [5.435, 3.674, 15.338], [4.307, 4.938, 11.453], [8.093, 2.029, 18.027]]}, "notes_on_the_results": {"known_limit": "Where our DFT code holds a lanthanide's 4f shell in the core, it uses pslibrary's PAW files with an added f projector. That projector was set by agreement with VASP, so a repeat in VASP isn't wholly independent. "}, "run_times": ["melt and quench of 2 cells with the learned potential PET-MAD, 64 runs (164 atoms): 2,869 to 5,592 s each on 4 vCPUs (AMD EPYC, Intel Xeon).", "r²SCAN relaxation in our DFT code, 127 runs (164 atoms): 146 to 1,504 s each on 16 vCPUs (AMD EPYC, Intel Xeon).", "HSE06 single point in our DFT code, 4 runs (164 atoms): 504 to 680 s each on 16 vCPUs (AMD EPYC, Intel Xeon)."]}